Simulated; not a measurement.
{"title": "SiH₃CH₃(g) → SiH₂CH₃* + H*, at the two atoms of one dimer (bare Si and bare Si) on Si₀.₇₅Ge₀.₂₅(001)-2×1", "sort": "dissociative adsorption", "process": "epitaxy on Si₀.₇₅Ge₀.₂₅ from the vapour, or its doping, pretreatment or contamination", "equation": "SiH₃CH₃(g) → SiH₂CH₃* + H*", "surface": "Si₀.₇₅Ge₀.₂₅(001)-2×1: rows of dimers, eight to a cell. It is clean. The site is the two atoms of one dimer (Si and Si), which are bare. In the equation, * marks a group on the surface.", "molecules": ["methylsilane"], "series": [{"series": "dissociative adsorption, as the crystal changes (reaction: SiH₃CH₃(g) → SiH₂CH₃* + H*; face: (001)-2×1; cover of the other sites: none; site: the two atoms of one dimer)", "what_changes": "the crystal", "here": "Si₀.₇₅Ge₀.₂₅, at the two atoms of one dimer (bare Si and bare Si)"}, {"series": "dissociative adsorption, as the strain changes (reaction: SiH₃CH₃(g) → SiH₂CH₃* + H*; crystal: Si₀.₇₅Ge₀.₂₅; face: (001)-2×1; cover of the other sites: none; at the two atoms of one dimer (bare Si and bare Si))", "what_changes": "the strain", "here": "none"}, {"series": "dissociative adsorption, as the reaction changes (crystal: Si₀.₇₅Ge₀.₂₅; face: (001)-2×1; cover of the other sites: none; at the two atoms of one dimer (bare Si and bare Si))", "what_changes": "the reaction", "here": "SiH₃CH₃(g) → SiH₂CH₃* + H*"}], "method": {"slab": "The slab has 7 atomic layers, and was built at the weighted mean of the r²SCAN+rVV10 lattice constants of Si and Ge. Its atoms are in one fixed random arrangement, apart from the site's, and other arrangements would give other values. Its lowest two layers are held, as is the underside's ending of H. The top's reconstruction and cover were chosen, and weren't tested against others. For this record DFT relaxed all but the 64 held atoms of the slab's 144 (Ge₂₇Si₈₅H₃₂), in a periodic cell of 15.53 by 15.53 Å at 90° (2.41 nm²) that is 27.5 Å high.", "dft": "Plane-wave PAW DFT in our DFT code, with a cutoff of 510 eV (around which the plane waves fade out), the single k-point (0.25, 0.25), Gaussian smearing of 0.02 eV and a dipole correction. Each gas is one molecule in a box, at the same cutoff. Structures were converged on r²SCAN+rVV10's own forces, to 0.03 eV/Å unless a doubt says otherwise, by our optimiser, in which a learned potential only chooses the next point. Each energy is then a single point with a search for lower electronic states, magnetic ones included. The values in HSE06-D3(BJ), rev-vdW-DF2 and RPBE are such single points on r²SCAN+rVV10's structures, and not those methods' own minima or saddles. RPBE has no dispersion term, so can put a state that dispersion binds, as it does a large adsorbed molecule, far too high.", "search": "Paths were searched with the potential PET-MAD (PET-MAD-S 1.6, learned from r²SCAN without spin), with D3(BJ) added. From 2 choices of reacting atoms it relaxed 220 poses with the bonds half made, tried to climb from 37 of them to saddles, and drove the bonds from 20 other starts, and found 15 paths, repeats included. Some of those tries were on this slab with its other bare atoms of group IV capped by H, since the potential can let them catch the fragments. A saddle from there was only a first guess on the bare slab. 3 of the lowest paths were then tried in DFT. The record gives one that runs downhill from the gas if there is one, and otherwise the lowest, preferring those without side reactions. Each saddle has a negative curvature in DFT, and was followed down on both sides. A lower path, or another reaction altogether, may exist. Any barrier between the gas and the path's start wasn't searched for in DFT.", "zero_point_terms": "They are harmonic, from the vibrations of 14 atoms at and around the reacting bonds, with all the others held. Each is for r²SCAN+rVV10's own states, and needn't suit a method whose value is between others. ", "warnings": "The optimiser's points go through the program's interface for dynamics, which can warn of a trajectory's energy whenever the search jumps to an unrelated structure. A real change of electronic state at a given structure shows against its single point, and is then listed as a doubt."}, "known_errors": ["This sort of step missed our check against measurements. Against 3 measured activation energies of hydrides' and HCl's sticking on Si(001) and Ge(001), with zero-point terms added and the lowest of our mechanisms for each, r²SCAN+rVV10 was off by 0.33 eV on average (98% of their mean size), and too low in each. On the same structures the error was 0.26 eV (77%) in HSE06-D3(BJ), 0.21 eV (62%) in rev-vdW-DF2, 0.19 eV (57%) in RPBE. An apparent activation energy of sticking is only a rough measure of the saddle's energy from the gas.", "In 94 random steps of this kind, a second search with two to four times the tries found a path more than 0.1 eV lower, or one with no barrier, in 6, where barriers averaged 1.0 eV. Six slower ones hadn't ended, and neither search can find a mechanism that wasn't among its routes.", "On our structures, mostly of non-metals, VASP's single points repeated 133 of r²SCAN+rVV10's barriers to 0.008 eV on average (1% of their mean size), and 159 reaction energies to 0.012 eV (1%). A finer k-mesh moved such values by under 0.01 eV on average (under 1%), and by 0.17 eV at most.", "Energies are electronic ones, extrapolated to no smearing, with no zero-point, thermal or entropy terms and no spin–orbit coupling. They hold for this slab and coverage, and the slab's size wasn't varied for this case."], "reacting_bonds": {"site_and_mechanism": "SiH₂CH₃ goes to a surface Si atom and H to the other", "bonds_to_form": ["Si145–Si12", "H150–Si11"], "bonds_to_break": ["Si145–H150"]}, "outcome": "One saddle was found on the path.", "values": [{"quantity": "barrier", "definition": "The energy of the saddle less that of the adsorbed complex. The path itself starts 0.16 eV above the latter, and no barrier between those two was calculated.", "eV": {"r²SCAN+rVV10": 0.42, "HSE06-D3(BJ)": 0.46, "rev-vdW-DF2": 0.47, "RPBE": 0.28}, "agreement": "The slab's 3 methods with dispersion span 0.05 eV, or 12% of r²SCAN+rVV10's value.", "zero_point_term_to_add_eV": {"r²SCAN+rVV10": -0.02}}, {"quantity": "saddle's energy from the gas", "definition": "The energy of the saddle less that of the reactants apart. It's negative where the saddle lies below the gas's level.", "eV": {"r²SCAN+rVV10": -0.28, "HSE06-D3(BJ)": -0.35, "rev-vdW-DF2": -0.14, "RPBE": 0.32}, "agreement": "The slab's 3 methods with dispersion agree on the sign, and span 0.21 eV, or 75% of r²SCAN+rVV10's value. RPBE, without dispersion, has the opposite sign to r²SCAN+rVV10.", "zero_point_term_to_add_eV": {"r²SCAN+rVV10": 0.01}}, {"quantity": "reverse barrier", "definition": "The energy of the saddle less that of the path's end.", "eV": {"r²SCAN+rVV10": 2.02, "HSE06-D3(BJ)": 2.02, "rev-vdW-DF2": 1.92, "RPBE": 1.92}, "agreement": "The slab's 3 methods with dispersion span 0.10 eV, or 5% of r²SCAN+rVV10's value.", "zero_point_term_to_add_eV": {"r²SCAN+rVV10": -0.04}}, {"quantity": "largest rise", "definition": "Each method's own largest rise from one state to a later one, between the reactants and the products, among the states that it calculated. In r²SCAN+rVV10 it's from the adsorbed complex to the saddle.", "eV": {"r²SCAN+rVV10": 0.42, "HSE06-D3(BJ)": 0.46, "rev-vdW-DF2": 0.47, "RPBE": 0.32}, "agreement": "The slab's 3 methods with dispersion span 0.05 eV, or 12% of r²SCAN+rVV10's value.", "zero_point_term_to_add_eV": {"r²SCAN+rVV10": -0.02}}, {"quantity": "adsorption energy", "definition": "The energy of the adsorbed complex less that of the reactants apart. It's negative where the gas binds, before it reacts. Only places near the reacting sites were searched.", "eV": {"r²SCAN+rVV10": -0.69, "HSE06-D3(BJ)": -0.81, "rev-vdW-DF2": -0.61, "RPBE": 0.04}, "agreement": "The slab's 3 methods with dispersion agree on the sign, and span 0.20 eV, or 29% of r²SCAN+rVV10's value. RPBE, without dispersion, has the opposite sign to r²SCAN+rVV10.", "zero_point_term_to_add_eV": {"r²SCAN+rVV10": 0.03}}, {"quantity": "reaction energy", "definition": "The energy of the path's end less that of the reactants apart. It's negative where the step releases energy. The product is the minimum in which this path ends, and may not be the lowest.", "eV": {"r²SCAN+rVV10": -2.3, "HSE06-D3(BJ)": -2.37, "rev-vdW-DF2": -2.06, "RPBE": -1.61}, "agreement": "The slab's 3 methods with dispersion agree on the sign, and span 0.31 eV, or 13% of r²SCAN+rVV10's value. RPBE, without dispersion, has the same sign as r²SCAN+rVV10.", "zero_point_term_to_add_eV": {"r²SCAN+rVV10": 0.04}}], "rate_constants": {"about": "log₁₀ of rates in s⁻¹ over one saddle at one site, by harmonic transition-state theory. Each takes its method's energies, and r²SCAN+rVV10's quantum vibrations of the atoms that the zero-point terms cover, with those under 50 cm⁻¹ raised to that. The spread is that of the methods with dispersion. It isn't the whole error, since tunnelling, other paths, anharmonic motion and the other atoms' entropy are left out. None is given where a barrier is too low for the theory, or from a molecule that the method binds by under 3kT. They haven't been checked against measurements, and aren't rates of growth or etching.", "tables": [{"of": "From the gas over the saddle. It's for a free site and an ideal gas at 1 Torr, and holds while adsorbed molecules mostly desorb again. None is given where they would mostly fill the site.", "rates": [{"celsius": 400, "log10_per_second": {"r²SCAN+rVV10": 3.5, "HSE06-D3(BJ)": 4.0, "rev-vdW-DF2": 2.4, "RPBE": -1.0}, "spread_in_decades": 1.6}, {"celsius": 600, "log10_per_second": {"r²SCAN+rVV10": 3.2, "HSE06-D3(BJ)": 3.6, "rev-vdW-DF2": 2.4, "RPBE": -0.3}, "spread_in_decades": 1.2}, {"celsius": 800, "log10_per_second": {"r²SCAN+rVV10": 3.0, "HSE06-D3(BJ)": 3.3, "rev-vdW-DF2": 2.4, "RPBE": 0.2}, "spread_in_decades": 0.9}, {"celsius": 1000, "log10_per_second": {"r²SCAN+rVV10": 2.9, "HSE06-D3(BJ)": 3.2, "rev-vdW-DF2": 2.4, "RPBE": 0.6}, "spread_in_decades": 0.8}]}, {"of": "From the adsorbed complex over the saddle. The molecule can desorb instead, so this doesn't rank gases by how readily they react. ", "rates": [{"celsius": 400, "log10_per_second": {"r²SCAN+rVV10": 9.4, "HSE06-D3(BJ)": 9.1, "rev-vdW-DF2": 9.0, "RPBE": null}, "spread_in_decades": 0.4}, {"celsius": 600, "log10_per_second": {"r²SCAN+rVV10": 10.0, "HSE06-D3(BJ)": 9.8, "rev-vdW-DF2": 9.7, "RPBE": null}, "spread_in_decades": 0.3}, {"celsius": 800, "log10_per_second": {"r²SCAN+rVV10": 10.5, "HSE06-D3(BJ)": 10.3, "rev-vdW-DF2": 10.2, "RPBE": null}, "spread_in_decades": 0.3}, {"celsius": 1000, "log10_per_second": {"r²SCAN+rVV10": 10.8, "HSE06-D3(BJ)": 10.6, "rev-vdW-DF2": 10.6, "RPBE": null}, "spread_in_decades": 0.2}]}, {"of": "Backwards from the path's end over the saddle.", "rates": [{"celsius": 400, "log10_per_second": {"r²SCAN+rVV10": -2.2, "HSE06-D3(BJ)": -2.2, "rev-vdW-DF2": -1.4, "RPBE": -1.5}, "spread_in_decades": 0.8}, {"celsius": 600, "log10_per_second": {"r²SCAN+rVV10": 1.2, "HSE06-D3(BJ)": 1.3, "rev-vdW-DF2": 1.8, "RPBE": 1.8}, "spread_in_decades": 0.6}, {"celsius": 800, "log10_per_second": {"r²SCAN+rVV10": 3.4, "HSE06-D3(BJ)": 3.4, "rev-vdW-DF2": 3.9, "RPBE": 3.8}, "spread_in_decades": 0.5}, {"celsius": 1000, "log10_per_second": {"r²SCAN+rVV10": 4.9, "HSE06-D3(BJ)": 4.9, "rev-vdW-DF2": 5.3, "RPBE": 5.3}, "spread_in_decades": 0.4}]}]}, "notes": ["HSE06-D3(BJ)'s values are less sure, since the program warned of the surface before the step, the saddle, the path's end and the adsorbed complex (dispersion reference change)."], "states": {"about": "All of these are r²SCAN+rVV10's, unless a key names another method. An atom's number is its place in the cell, and a bonded neighbour is any atom within about 1.3 times the sum of the covalent radii, which at a saddle can be a mere contact. Energies count from the surface before the step, with any arriving gas far away. An imaginary wavenumber is from DFT's curvature along a direction that the optimiser's model gave, so its size is a lower limit. Stiff vibrations are the harmonic ones above 1300 cm⁻¹, of the atoms around the reacting bonds alone. Bader's charges are left out where their basins were doubtful, and on a slab with covalent bonds between like atoms, where their signs can mislead. Löwdin's are on another scale, and are too positive by the electrons that their orbitals miss, as their mean shows. A slab's gap and edges are those of the whole thin slab at its k-points, surface states and underside included, so they aren't the material's own. Those points omit Γ, so they can overstate even the slab's gap, and serve only to compare states. Where a molecule has no bound empty level, its LUMO is a state of its box. The dipole is the whole cell's, and is positive where its positive end is on top.", "in_order": [{"state": "the surface before the step", "is": "a minimum", "bonded_neighbours_Å": {"Si11": "Si12 2.33, Si27 2.33, Ge23 2.37", "Si12": "Si11 2.33, Si28 2.38, Si24 2.39"}, "loewdin_charges_e": {"Si11": 0.25, "Si12": -0.13, "mean of all atoms": 0.04}, "gap_eV": {"r²SCAN+rVV10": 0.59, "HSE06-D3(BJ)": 0.96}, "band_edges_from_the_vacuum_eV": {"r²SCAN+rVV10": {"highest_filled": -5.3, "lowest_empty": -4.71}, "HSE06-D3(BJ)": {"highest_filled": -5.45, "lowest_empty": -4.49}}, "dipole_e_Å": -0.29}, {"state": "the arriving gas", "is": "a molecule of SiCH₆", "lengths_Å": {"Si145–H150": 1.48}, "stiff_vibrations_per_cm": [1457, 1458, 2216, 2217, 2221, 3039, 3117, 3118], "bonded_neighbours_Å": {"Si145": "H152 1.48, H151 1.48, H150 1.48, C146 1.87", "H150": "Si145 1.48"}, "loewdin_charges_e": {"Si145": 0.74, "H150": -0.1, "mean of all atoms": 0.04}, "homo_lumo_gap_eV": {"r²SCAN+rVV10": 8.06, "HSE06-D3(BJ)": 8.33}}, {"state": "the adsorbed complex", "is": "a minimum off the path, the lowest that was found with the gas whole, which may lie at another site", "energy_eV": -0.69, "lengths_Å": {"Si145–H150": 1.48, "H151–Si8": 1.73, "Si145–Si8": 3.06}, "stiff_vibrations_per_cm": [1428, 1429, 1836, 2240, 2267, 3025, 3108, 3119], "bonded_neighbours_Å": {"Si8": "H151 1.73, Si24 2.36, Si20 2.36, Ge7 2.50", "Si145": "H152 1.48, H150 1.48, H151 1.57, C146 1.85", "H150": "Si145 1.48", "H151": "Si145 1.57, Si8 1.73"}, "loewdin_charges_e": {"Si8": 0.24, "Si145": 0.86, "H150": -0.05, "H151": -0.09, "mean of all atoms": 0.04}, "gap_eV": {"r²SCAN+rVV10": 0.62, "HSE06-D3(BJ)": 1.0}, "dipole_e_Å": 0.14, "other_bonds_since_the_reactants": "Si8–H151 formed"}, {"state": "the path's start", "is": "a minimum", "energy_eV": -0.54, "lengths_Å": {"Si145–Si12": 3.76, "H150–Si11": 1.76, "Si145–H150": 1.56}}, {"state": "the saddle", "is": "a saddle", "energy_eV": -0.28, "lengths_Å": {"Si145–Si12": 2.8, "H150–Si11": 1.59, "Si145–H150": 1.74}, "angles_deg": {"H150–Si145–Si12": 80, "Si145–H150–Si11": 116}, "imaginary_wavenumber_per_cm": 141, "stiff_vibrations_per_cm": [1433, 1448, 1743, 2122, 2205, 3015, 3091, 3136], "bonded_neighbours_Å": {"Si11": "H150 1.59, Si27 2.36, Si12 2.39, Si145 2.83, Ge23 2.40", "Si12": "Si28 2.37, Si24 2.38, Si11 2.39, Si145 2.80", "Si145": "H151 1.48, H152 1.50, H150 1.74, C146 1.86, Si12 2.80, Si11 2.83", "H150": "Si11 1.59, Si145 1.74"}, "loewdin_charges_e": {"Si11": 0.23, "Si12": -0.19, "Si145": 0.81, "H150": -0.05, "mean of all atoms": 0.04}, "gap_eV": {"r²SCAN+rVV10": 0.62, "HSE06-D3(BJ)": 1.0}, "dipole_e_Å": 0.05}, {"state": "the path's end", "is": "a minimum", "energy_eV": -2.3, "lengths_Å": {"Si145–Si12": 2.34, "H150–Si11": 1.49, "Si145–H150": 4.05}, "stiff_vibrations_per_cm": [1448, 1451, 2154, 2164, 2194, 3024, 3101, 3111], "bonded_neighbours_Å": {"Si11": "H150 1.49, Si27 2.36, Si12 2.41, Ge23 2.41", "Si12": "Si145 2.34, Si28 2.37, Si24 2.37, Si11 2.41", "Si145": "H152 1.49, H151 1.49, C146 1.87, Si12 2.34", "H150": "Si11 1.49"}, "loewdin_charges_e": {"Si11": 0.17, "Si12": 0.01, "Si145": 0.62, "H150": -0.04, "mean of all atoms": 0.04}, "gap_eV": {"r²SCAN+rVV10": 0.63, "HSE06-D3(BJ)": 1.01}, "dipole_e_Å": -0.09}]}, "structures": {"about": "Positions in Å of the reacting groups and the atoms that hold them, with the vacuum along +z. The slab is periodic in its plane, so two bonded atoms may be printed a cell apart. The minima and saddles are r²SCAN+rVV10's.", "the path's start": "Si11 8.74 7.81 14.81; Si12 11.07 7.77 15.37; Ge23 7.89 5.75 13.94; Si24 11.54 5.92 13.91; Si27 7.94 9.82 13.88; Si28 11.54 9.58 13.89; Si145 8.23 7.70 17.84; C146 9.11 9.18 18.49; H147 9.24 9.07 19.57; H148 10.10 9.28 18.03; H149 8.55 10.09 18.30; H150 7.88 7.94 16.33; H151 8.99 6.43 17.87; H152 6.87 7.53 18.39", "the saddle": "Si11 8.66 7.81 14.86; Si12 11.02 7.77 15.24; Ge23 7.89 5.73 13.94; Si24 11.54 5.88 13.90; Si27 7.94 9.83 13.88; Si28 11.55 9.63 13.87; Si145 9.46 7.68 17.57; C146 10.34 9.18 18.22; H147 10.17 9.25 19.30; H148 11.41 9.15 18.01; H149 9.93 10.09 17.77; H150 8.20 7.86 16.38; H151 10.03 6.32 17.66; H152 8.20 7.60 18.38", "the path's end": "Si11 8.51 7.82 15.10; Si12 10.92 7.77 15.09; Ge23 7.91 5.80 13.96; Si24 11.54 5.85 13.85; Si27 7.94 9.77 13.90; Si28 11.54 9.66 13.82; Si145 12.03 7.86 17.15; C146 11.89 9.56 17.91; H147 12.38 9.59 18.89; H148 12.37 10.31 17.27; H149 10.85 9.85 18.05; H150 8.03 7.84 16.51; H151 13.46 7.53 16.87; H152 11.49 6.81 18.05"}, "run_times": ["relaxations with the learned potential PET-MAD and D3(BJ) (144 atoms): 56 s on 8 vCPUs (AMD EPYC).", "r²SCAN+rVV10 relaxation in our DFT code, with the learned potential PET-MAD choosing the steps, 6 runs (144 to 152 atoms): 130 to 415 s each on 16 vCPUs (AMD EPYC).", "r²SCAN+rVV10 single point in our DFT code, with a search for lower electronic states, 9 runs (144 to 152 atoms): 254 to 370 s each on 16 vCPUs (AMD EPYC, Intel Xeon).", "search for the step's paths with the learned potential PET-MAD and D3(BJ), 2 runs (152 to 166 atoms): 2,119 to 3,487 s each on 16 vCPUs (AMD EPYC, Intel Xeon).", "r²SCAN+rVV10 relaxation of a molecule in our DFT code, with the learned potential PET-MAD choosing the steps (8 atoms): 19 s on 8 vCPUs (AMD EPYC).", "r²SCAN+rVV10 single point of a molecule in our DFT code, with a search for lower electronic states (8 atoms): 18 s on 8 vCPUs (AMD EPYC).", "r²SCAN+rVV10 search for saddles and their ends in our DFT code, with the learned potential PET-MAD choosing the steps (152 atoms): 1,246 s on 16 vCPUs (AMD EPYC).", "rev-vdW-DF2 single point of a molecule in our DFT code, with a search for lower electronic states (8 atoms): 14 s on 8 vCPUs (AMD EPYC).", "RPBE single point of a molecule in our DFT code, with a search for lower electronic states (8 atoms): 9 s on 8 vCPUs (AMD EPYC).", "HSE06-D3(BJ) single point of a molecule in our DFT code, with a search for lower electronic states (8 atoms): 14 s on 8 vCPUs (AMD EPYC).", "rev-vdW-DF2 single point in our DFT code, with a search for lower electronic states (144 atoms): 108 s on 16 vCPUs (AMD EPYC).", "RPBE single point in our DFT code, with a search for lower electronic states (144 atoms): 115 s on 16 vCPUs (Intel Xeon).", "HSE06-D3(BJ) single point in our DFT code, with a search for lower electronic states (144 atoms): 25 s on one H200.", "rev-vdW-DF2 single points on 3 structures in our DFT code, with a search for lower electronic states (152 atoms): 384 s on 16 vCPUs (AMD EPYC).", "RPBE single points on 3 structures in our DFT code, with a search for lower electronic states (152 atoms): 357 s on 16 vCPUs (AMD EPYC).", "HSE06-D3(BJ) single points on 3 structures in our DFT code, with a search for lower electronic states (152 atoms): 76 s on one H200.", "r²SCAN+rVV10 force constants by finite differences in our DFT code, 4 runs (144 to 152 atoms): 619 to 1,825 s each on 16 vCPUs (AMD EPYC).", "r²SCAN+rVV10 force constants by finite differences in our DFT code (8 atoms): 98 s on 8 vCPUs (AMD EPYC)."]}